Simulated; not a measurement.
{"material": "CuPd(110) on W₂C(101) (ζ-Fe₂N structure)", "family": "metal films on conducting carbides and nitrides", "design": {"metal": "CuPd(110)", "substrate": "W2C(101)"}, "interface": "CuPd(110) on W₂C(101) (ζ-Fe₂N structure)", "metal_structure": "caesium chloride", "model": "A clean film on a clean face, at 0 K. It is strained to a common cell with at least six of its atoms to a layer, and never to a smaller one or a multiple of that, even where the two lattices match, so it usually meets the face at many different sites. The work of adhesion is the work to part them, or twice the metal's surface energy if that is less. The contact angle follows from it by the Young–Dupré equation.", "method": "r²SCAN+rVV10 with PAW at 450 eV, in the DFT code. The learned potential PET-MAD searched for the face's reconstruction and the film's placing, and DFT relaxed the lowest that it found, with the ceramic's lower half held and the film's outer layers rigid. There is no dipole correction. Each material's crystal and surface energy, and an insulator's band edges, were calculated once beforehand, and aren't among this design's timed runs.", "check_against_measurements": {"summary": "The work of adhesion was compared with published wetting, mostly read at second hand (Samsonov 1980, Xiao 1996, Nicholas 1998, Frage 2002, and others). Nearly all is of liquid drops, whose works were divided by 0.78, the median ratio of the liquids' measured tensions to the calculated surface energies. Only six pairs on these crystals were scored, too few for a verdict. Changes between Ag, Cu, Co and Ni on TiN were 0.89 J/m² off, against 1.68 for predicting none. The one change of substrate was 2.7 J/m² off, against a single doubtful angle for Co on ZrN, so the least change is supported only for a change of metal. On TiN and TiC, Ag, Cu, Co and Sn came out 0.5 to 1.2 J/m² too high. Pairs that reacted in the laboratory or were disputed were left out, though some are allowed here, such as Co on TiC. The angle was not scored, and the height is unchecked. Those six are all on the rock salt structure. Two that were found later, Cu on Mo₂C and Ag on Ti₂SnC, were missed by 0.1 and 0.2 J/m². The second was calculated to wet fully, so its value is just twice silver's surface energy. The other structures are unchecked, as are films of Sb, Bi and compounds.", "properties": {"work of adhesion": {"bar": "missed, with an error in a change of 1.30 J/m² where at most 0.45 was allowed, on 4 independent changes where 8 were needed", "least_change_taken_as_resolved": "1.5 J/m²"}}}, "warnings": ["The film is perfectly ordered, and none of its elements is let gather at a face. Its contact angle is only formal."], "work_of_adhesion_J_per_m2": 3.67, "work_to_part_J_per_m2": 3.67, "work_to_part_before_sides_relax_J_per_m2": 4.34, "work_to_part_by_PET_MAD_J_per_m2": 3.15, "given_back_as_sides_relax_J_per_m2": {"film": 0.48, "ceramic": 0.19}, "contact_angle_degrees": 28, "metal_surface_energy_J_per_m2": 1.95, "ceramic_surface_energy_mean_of_both_faces_J_per_m2": 3.32, "first_layer_above_highest_ceramic_atom_angstrom": 1.8, "first_layer_to_nearest_ceramic_atom": {"Cu–W": {"least_angstrom": 2.44, "mean_angstrom": 2.6, "film_atoms": 7, "film_atoms_near_the_least": 7, "near_means_within_angstrom": 0.35}, "Cu–C": {"least_angstrom": 2.21, "mean_angstrom": 2.61, "film_atoms": 7, "film_atoms_near_the_least": 2, "near_means_within_angstrom": 0.35}, "Pd–W": {"least_angstrom": 2.45, "mean_angstrom": 2.66, "film_atoms": 7, "film_atoms_near_the_least": 7, "near_means_within_angstrom": 0.35}, "Pd–C": {"least_angstrom": 2.21, "mean_angstrom": 2.74, "film_atoms": 7, "film_atoms_near_the_least": 4, "near_means_within_angstrom": 0.35}}, "in_the_top_angstrom_of_a_cell_of_the_bare_face": "2 C and 4 W", "area_angstrom2": 85.1, "film_principal_strains": [0.0444, -0.0648], "angle_as_laid_between_film_shortest_in_plane_bond_and_face_shortest_repeat_degrees": 34.8, "k_mesh": [3, 3, 1], "crystals": ["W₂C is indexed in Pbcn, with a = 4.710 Å, b = 6.064 Å, c = 5.195 Å, as DFT relaxed it. It started from the Materials Project's entry mp-2034, which PET-MAD relaxed first.", "CuPd is indexed in Pm-3m, with a = 2.966 Å, as DFT relaxed it. It started from the Crystallography Open Database's entry 9008813, which PET-MAD relaxed first."], "structure_relaxed_by_PET_MAD": {"cell_angstrom": [[-7.013, 6.064, 0.0], [-7.013, -6.064, 0.0], [0.0, 0.0, 28.613]], "elements": ["W", "W", "W", "W", "C", "C", "C", "C", "W", "W", "W", "W", "W", "W", "W", "W", "C", "C", "C", "C", "W", "W", "W", "W", "W", "W", "W", "W", "C", "C", "C", "C", "W", "W", "W", "W", "W", "W", "W", "W", "C", "C", "C", "C", "W", "W", "W", "W", "W", "W", "W", "W", "C", "C", "C", "C", "W", "W", "W", "W", "W", "W", "W", "W", "C", "C", "C", "C", "W", "W", "W", "W", "Pd", "Pd", "Pd", "Pd", "Pd", "Pd", "Pd", "Cu", "Cu", "Cu", "Cu", "Cu", "Cu", "Cu", "Pd", "Pd", "Pd", "Pd", "Pd", "Pd", "Pd", "Cu", "Cu", "Cu", "Cu", "Cu", "Cu", "Cu", "Pd", "Pd", "Pd", "Pd", "Pd", "Pd", "Pd", "Cu", "Cu", "Cu", "Cu", "Cu", "Cu", "Cu", "Pd", "Pd", "Pd", "Pd", "Pd", "Pd", "Pd", "Cu", "Cu", "Cu", "Cu", "Cu", "Cu", "Cu"], "positions_angstrom": [[-6.372, 2.267, 5.741], [-6.372, -3.797, 5.741], [-6.339, 5.299, 5.764], [-6.339, -0.765, 5.764], [-8.369, -0.767, 5.712], [-1.356, -0.767, 5.712], [-4.879, 3.778, 5.5], [-4.879, -2.286, 5.5], [-10.357, -0.906, 6.175], [-3.344, -0.906, 6.175], [-3.362, 2.391, 6.168], [-10.374, 2.391, 6.168], [-8.213, -2.298, 7.194], [-8.213, 3.766, 7.194], [-1.197, 0.742, 7.227], [-8.21, 0.742, 7.227], [-3.292, 0.749, 7.456], [-10.305, 0.749, 7.456], [-8.389, 2.243, 5.686], [-8.389, -3.821, 5.686], [-5.376, 0.762, 7.699], [-12.389, 0.762, 7.699], [-5.358, 3.75, 7.8], [-5.358, -2.315, 7.8], [-3.115, 2.262, 8.934], [-10.128, 2.262, 8.934], [-10.125, -0.756, 8.939], [-3.112, -0.756, 8.939], [-8.67, -2.296, 9.224], [-8.67, 3.768, 9.224], [-12.188, -0.734, 9.216], [-5.175, -0.734, 9.216], [-7.24, -0.745, 9.477], [-7.24, 5.319, 9.477], [-7.198, -3.777, 9.523], [-7.198, 2.287, 9.523], [-5.044, 3.771, 10.669], [-5.054, -2.302, 10.658], [-4.999, 0.735, 10.729], [-12.001, 0.728, 10.73], [-7.104, -5.322, 10.936], [-7.1, 0.735, 10.956], [-3.6, 2.295, 11.041], [-10.608, 2.28, 11.01], [-2.192, 0.755, 11.255], [-9.187, 0.742, 11.286], [-9.14, -2.281, 11.297], [-9.148, 3.773, 11.268], [-6.965, 2.284, 12.398], [-7.0, -3.802, 12.386], [-6.943, 5.312, 12.41], [-6.951, -0.726, 12.499], [-9.017, -0.754, 12.82], [-2.015, -0.757, 12.715], [-5.492, 3.77, 12.723], [-5.534, -2.3, 12.696], [-11.096, -0.729, 12.988], [-4.103, -0.761, 12.953], [-4.027, 2.27, 13.137], [-11.035, 2.309, 13.09], [-8.851, -2.423, 14.113], [-8.804, 3.698, 14.056], [-1.912, 0.781, 14.133], [-8.886, 0.908, 14.146], [-7.475, -3.895, 14.671], [-7.38, 2.271, 14.688], [-3.922, 0.664, 14.599], [-10.919, 0.741, 14.58], [-5.965, 0.722, 14.557], [-12.956, 0.702, 14.551], [-6.113, 3.946, 14.664], [-6.137, -2.333, 14.664], [-12.622, 4.623, 16.906], [-8.665, 2.798, 16.61], [-18.571, 1.054, 16.765], [-13.579, 1.979, 16.835], [-9.876, 0.191, 16.533], [-14.855, -0.613, 16.346], [-17.768, 3.676, 15.981], [-15.238, 4.221, 16.675], [-11.129, 2.489, 15.941], [-14.32, 6.661, 16.769], [-16.133, 1.747, 16.632], [-12.345, -0.456, 16.776], [-10.352, 4.972, 15.76], [-13.138, -2.917, 16.988], [-14.431, 5.272, 18.906], [-10.438, 3.598, 18.542], [-6.403, 1.772, 18.946], [-15.399, 2.688, 18.879], [-11.45, 1.009, 18.738], [-16.45, 0.108, 18.675], [-12.377, -1.634, 18.97], [-12.906, 3.153, 18.969], [-8.95, 1.384, 18.805], [-11.903, 5.776, 18.983], [-13.964, 0.447, 18.836], [-9.92, -1.217, 18.711], [-14.935, -2.042, 18.801], [-17.902, 2.352, 18.812], [-12.046, 4.294, 21.016], [-8.039, 2.561, 21.016], [-18.057, 0.828, 21.016], [-13.048, 1.695, 21.016], [-9.041, -0.038, 21.016], [-14.05, -0.904, 21.016], [-17.055, 3.427, 21.016], [-14.551, 3.861, 21.016], [-10.544, 2.128, 21.016], [-13.549, 6.46, 21.016], [-15.553, 1.262, 21.016], [-11.545, -0.471, 21.016], [-9.542, 4.727, 21.016], [-12.547, -3.07, 21.016], [-14.05, 5.16, 23.113], [-10.043, 3.427, 23.113], [-6.036, 1.695, 23.113], [-15.052, 2.561, 23.113], [-11.044, 0.828, 23.113], [-16.054, -0.038, 23.113], [-12.046, -1.771, 23.113], [-12.547, 2.994, 23.113], [-8.54, 1.262, 23.113], [-11.545, 5.593, 23.113], [-13.549, 0.395, 23.113], [-9.542, -1.337, 23.113], [-14.551, -2.204, 23.113], [-17.556, 2.128, 23.113]]}, "structure_relaxed_by_DFT": {"cell_angstrom": [[-7.013, 6.064, 0.0], [-7.013, -6.064, 0.0], [0.0, 0.0, 28.613]], "elements": ["W", "W", "W", "W", "C", "C", "C", "C", "W", "W", "W", "W", "W", "W", "W", "W", "C", "C", "C", "C", "W", "W", "W", "W", "W", "W", "W", "W", "C", "C", "C", "C", "W", "W", "W", "W", "W", "W", "W", "W", "C", "C", "C", "C", "W", "W", "W", "W", "W", "W", "W", "W", "C", "C", "C", "C", "W", "W", "W", "W", "W", "W", "W", "W", "C", "C", "C", "C", "W", "W", "W", "W", "Pd", "Pd", "Pd", "Pd", "Pd", "Pd", "Pd", "Cu", "Cu", "Cu", "Cu", "Cu", "Cu", "Cu", "Pd", "Pd", "Pd", "Pd", "Pd", "Pd", "Pd", "Cu", "Cu", "Cu", "Cu", "Cu", "Cu", "Cu", "Pd", "Pd", "Pd", "Pd", "Pd", "Pd", "Pd", "Cu", "Cu", "Cu", "Cu", "Cu", "Cu", "Cu", "Pd", "Pd", "Pd", "Pd", "Pd", "Pd", "Pd", "Cu", "Cu", "Cu", "Cu", "Cu", "Cu", "Cu"], "positions_angstrom": [[-6.372, 2.267, 5.741], [-6.372, -3.797, 5.741], [-6.339, 5.299, 5.764], [-6.339, -0.765, 5.764], [-8.369, -0.767, 5.712], [-1.356, -0.767, 5.712], [-4.879, 3.778, 5.5], [-4.879, -2.286, 5.5], [-10.357, -0.906, 6.175], [-3.344, -0.906, 6.175], [-3.362, 2.391, 6.168], [-10.374, 2.391, 6.168], [-8.213, -2.298, 7.194], [-8.213, 3.766, 7.194], [-1.197, 0.742, 7.227], [-8.21, 0.742, 7.227], [-3.292, 0.749, 7.456], [-10.305, 0.749, 7.456], [-8.389, 2.243, 5.686], [-8.389, -3.821, 5.686], [-5.376, 0.762, 7.699], [-12.389, 0.762, 7.699], [-5.358, 3.75, 7.8], [-5.358, -2.315, 7.8], [-3.115, 2.262, 8.934], [-10.128, 2.262, 8.934], [-10.125, -0.756, 8.939], [-3.112, -0.756, 8.939], [-8.67, -2.296, 9.224], [-8.67, 3.768, 9.224], [-12.188, -0.734, 9.216], [-5.175, -0.734, 9.216], [-7.24, -0.745, 9.477], [-7.24, 5.319, 9.477], [-7.198, -3.777, 9.523], [-7.198, 2.287, 9.523], [-5.03, 3.763, 10.663], [-5.035, -2.315, 10.645], [-4.995, 0.736, 10.73], [-11.999, 0.714, 10.744], [-7.094, -5.322, 10.931], [-7.093, 0.738, 10.95], [-3.584, 2.288, 11.049], [-10.595, 2.274, 11.021], [-2.173, 0.755, 11.239], [-9.176, 0.737, 11.262], [-9.146, -2.267, 11.288], [-9.151, 3.787, 11.265], [-6.984, 2.307, 12.373], [-7.002, -3.781, 12.363], [-6.958, 5.33, 12.413], [-6.947, -0.712, 12.48], [-9.004, -0.744, 12.802], [-2.012, -0.738, 12.713], [-5.508, 3.787, 12.678], [-5.533, -2.283, 12.654], [-11.089, -0.713, 12.99], [-4.094, -0.725, 12.937], [-4.023, 2.319, 13.124], [-11.029, 2.35, 13.081], [-8.819, -2.439, 14.08], [-8.816, 3.701, 14.043], [-1.899, 0.808, 14.135], [-8.868, 0.899, 14.117], [-7.41, -3.897, 14.642], [-7.373, 2.269, 14.686], [-3.912, 0.655, 14.566], [-10.876, 0.754, 14.582], [-5.962, 0.732, 14.502], [-12.912, 0.687, 14.514], [-6.111, 3.934, 14.626], [-6.081, -2.354, 14.638], [-12.626, 4.624, 16.86], [-8.602, 2.759, 16.564], [-18.538, 1.038, 16.69], [-13.57, 1.957, 16.77], [-9.91, 0.189, 16.493], [-14.864, -0.633, 16.26], [-17.747, 3.678, 15.929], [-15.237, 4.226, 16.621], [-11.086, 2.501, 15.927], [-14.323, 6.611, 16.698], [-16.123, 1.751, 16.605], [-12.385, -0.482, 16.739], [-10.355, 4.944, 15.747], [-13.098, -2.954, 16.924], [-14.408, 5.252, 18.838], [-10.402, 3.57, 18.489], [-6.382, 1.744, 18.862], [-15.367, 2.67, 18.807], [-11.431, 0.973, 18.688], [-16.417, 0.084, 18.612], [-12.344, -1.668, 18.889], [-12.87, 3.125, 18.884], [-8.93, 1.36, 18.744], [-11.865, 5.755, 18.906], [-13.935, 0.422, 18.756], [-9.887, -1.245, 18.649], [-14.896, -2.064, 18.729], [-17.873, 2.324, 18.734], [-12.059, 4.286, 20.929], [-8.052, 2.553, 20.929], [-18.07, 0.82, 20.929], [-13.06, 1.687, 20.929], [-9.053, -0.046, 20.929], [-14.062, -0.912, 20.929], [-17.068, 3.42, 20.929], [-14.563, 3.853, 20.929], [-10.556, 2.12, 20.929], [-13.561, 6.452, 20.929], [-15.565, 1.254, 20.929], [-11.558, -0.479, 20.929], [-9.554, 4.719, 20.929], [-12.56, -3.078, 20.929], [-14.062, 5.152, 23.026], [-10.055, 3.42, 23.026], [-6.048, 1.687, 23.026], [-15.064, 2.553, 23.026], [-11.057, 0.82, 23.026], [-16.066, -0.046, 23.026], [-12.059, -1.779, 23.026], [-12.56, 2.986, 23.026], [-8.552, 1.254, 23.026], [-11.558, 5.585, 23.026], [-13.561, 0.387, 23.026], [-9.554, -1.345, 23.026], [-14.563, -2.212, 23.026], [-17.569, 2.12, 23.026]]}, "run_times": ["search of a film's placings with PET-MAD (128 atoms): 123 s on 16 vCPUs (AMD EPYC).", "r²SCAN+rVV10 relaxation of a slab, 5 runs (56 to 128 atoms): 45 to 934 s each on 16 vCPUs (AMD EPYC)."]}